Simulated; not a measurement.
{"formula": "SrYbI2F2", "space_group": "P4mm", "property": "refractive index and optical absorption", "method": {"name": "r²SCAN with spin–orbit coupling, by independent particles, with the shift that would give HSE06's gap without the coupling, and without excitons, local fields or phonons", "program": "dft", "known_error": "We have no test on compounds of ytterbium, and in our tests on 54 other crystals with direct gaps over 1.2 eV, it missed the refractive index measured below the gap by 3% on average."}, "notes": ["Each transition is smeared by 0.1 eV, which limits how well an onset is placed.", "HSE06 puts ytterbium's filled 4f levels too high, so a gap that starts from them is too narrow, and far too narrow with the coupling.", "The remaining notes are on the crystal's structure and ground state.", "r²SCAN binds trivalent Yb too weakly, by about 0.6 eV for each Yb atom beyond its usual error, and divalent YbCl₂ by 0.4, in our tests against measurement.", "r²SCAN puts ytterbium's filled 4f states too high, so the real gap may be much wider than r²SCAN's.", "The ground state's two gaps alone don't show whether spin–orbit coupling has inverted the bands.", "With spin–orbit coupling a gap in r²SCAN+rVV10 is usually too narrow, unless the bands are inverted, so it needn't be nearer the real one than the gap without."], "caution": "Some of these results are doubtful; see the notes after them.", "structure": {"cell": {"a": 4.103, "c": 8.963}, "sites": [["Sr", "1a", 0, 0, 0], ["Yb", "1b", 0.5, 0.5, 0.2962], ["I", "1a", 0, 0, 0.4687], ["I", "1b", 0.5, 0.5, 0.8138], ["F", "2c", 0.5, 0, 0.1543]], "relaxed_in": "r²SCAN+rVV10", "starting_structure": "a calculated one from the Open Quantum Materials Database"}, "values": {"refractive_index_at_long_wavelengths": 1.87, "electronic_permittivity": 3.5, "refractive_index_at_589_nm": 1.92, "refractive_index_at_589_nm_by_polarisation": {"across c": 1.95, "along c": 1.87}, "birefringence_at_long_wavelengths": 0.074, "birefringence_at_589_nm": 0.084, "abbe_number": null, "onset_of_direct_absorption_at_1_per_μm_eV": 2.99, "onset_above_band_gap_eV": 0.26, "onset_of_direct_absorption_at_10_per_μm_eV": 5.4, "direct_absorption_at_589_nm_per_μm": 0, "efficiency_of_an_ideal_solar_cell_0.5_μm_thick_by_direct_absorption_percent": 5.1}, "ground_state": {"method": "r²SCAN+rVV10", "program": "dft", "energy_above_hull_meV_per_atom": 12, "magnetic_order": "none"}, "notes_on_the_results": {"notes": ["The shift to HSE06's gap, of 2.25 eV, is probably set by d or f levels. It would then be false for the other transitions, and this spectrum far from the real one.", "Every transition is moved up by 2.25 eV, which without the coupling would make the least direct gap 3.28 eV, as in HSE06. The coupling narrows r²SCAN's least direct gap by 0.55 eV, to 0.48 eV, which the shift makes 2.74 eV. It narrows r²SCAN's band gap by 0.53 eV, and the same change turns the 3.26 eV in HSE06 into 2.73 eV.", "Some polarisation reaches 1 per μm at 2.95 eV, and at 3.06 eV all of them do, a spread of 0.11 eV. By axis, it is first reached at 2.95 eV across c and 3.06 eV along c.", "Up to 10 eV, the mean ε₂, smoothed by 0.1 eV, has peaks of 0.79 at 3.7 eV, 0.69 at 5.1 eV and 7.0 at 9.4 eV.", "The mean index rises by 0.0491 from 656 to 486 nm, for an Abbe number of 18.8, which doesn't count, since the crystal absorbs at or near those wavelengths.", "Sunlight (AM1.5G) offers 3.7 mA/cm² above the band gap of 2.73 eV, of which a film 500 nm thick on a mirror, with no reflection at its front, absorbs 2.3. With only the radiative loss of a perfect absorber with that gap, a film's efficiency would be 5.1%. That is as uncertain as the absorption near the edge.", "Without the coupling, by the same functional and shift, absorption would reach 1 per μm at 3.56 eV, which is 0.30 eV above its band gap of 3.26 eV; the spread between polarisations would be 0.10 eV; the index at 589 nm would be 1.89; the Abbe number would be 28.5; a film's efficiency would be 1.2%.", "Local fields would lower the index and the absorption most for light polarised perpendicular to its layers. In our tests on four layered semiconductors, that index less the one within the layers was 0.2 to 0.6 too high, so a large birefringence may be half the real one, and a small one many times too small or of the wrong sign. The shift exceeds the unshifted direct gap with the coupling, so the strength of the absorption near the edge is uncertain. r²SCAN misplaces the f levels of Yb, so the transitions from or to them are unreliable.", "HSE06's own gap with the coupling is 2.62 eV, where this spectrum takes 2.73."]}, "run_times": {"this_property": ["r²SCAN single point, 2 runs (6 atoms): 11 s (64 k-points) and 17 s (294 k-points) on 4 vCPUs (Intel Xeon).", "r²SCAN single point with band energies, 2 runs (6 atoms, 64 k-points): 12 s (bands at 13 k-points) and 25 s (bands at 64 k-points) on 4 vCPUs (Intel Xeon).", "HSE06 single point with band energies (6 atoms, 147 k-points, bands at 6 k-points): 82 s on 16 vCPUs (Intel Xeon).", "r²SCAN+SOC single point with band energies (6 atoms, 64 k-points, with a search for the band edges over many further k-points): 8 s on 16 vCPUs (Intel Xeon).", "r²SCAN+SOC single point with independent-particle optics (6 atoms, 216 k-points, 13,824-point k-mesh for the optics, 78 empty bands): 17 min on 32 vCPUs (Intel Xeon).", "r²SCAN single point with independent-particle optics (6 atoms, 216 k-points, 13,824-point k-mesh for the optics, 80 bands): 70 s on 16 vCPUs (Intel Xeon).", "r²SCAN single point with independent-particle optics (6 atoms, 100 k-points, 50-point k-mesh for the optics, 80 bands, k·p interpolation between the k-points): 27 s on 4 vCPUs (Intel Xeon).", "Together these used 9.7 vCPU-hours."]}}